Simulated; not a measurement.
{"step": "SiH3CH3* → CH3* + SiH3*", "face": "CoSi(100)", "about": "Part of a network of reactions for the thermal atomic layer deposition of CoSi on itself. The slab was cut from the crystal at rev-vdW-DF2's lattice (a = 4.419 Å), and is 7.5 Å thick, with its lowest 50% of atoms held and Co and Si outermost. In rev-vdW-DF2 it had the lowest surface energy, by only 1 to 3%, of 29 endings of 6 low-index faces that aren't polar, each in its smallest cell, at chemical potentials midway between those of the film's equilibria with its two neighbouring solids. In rev-vdW-DF2's tests of this slab with Cl, CO and an adatom, a finer k-mesh than the energies' moved an energy of adsorption by up to 0.008 eV (0.5%), a wider cell (where the site was the same) by 0.005 eV (0.3%), and more held layers by 0.01 eV (0.7%), where the percentages are of those energies' mean size. The clean slab has no moment in rev-vdW-DF2, but r²SCAN+rVV10 has a magnetic state that is 20 meV an atom lower, which isn't used.", "method": "Plane-wave PAW DFT in our DFT code. rev-vdW-DF2 made the structures and vibrations, from starts that learned potentials proposed, and r²SCAN+rVV10, optB88-vdW and RPBE are single points on those structures. optB88-vdW is close kin to rev-vdW-DF2, so their agreement shows little, and RPBE has no dispersion, so it binds large fragments too weakly. A star marks what is adsorbed. Each fragment is alone in its cell on a clean face, where a film that grows is crowded and rough. Energies are electronic, with no zero-point energy unless they say so. The slab is Co48Si48, with its lowest 48 atoms held, in a cell of 1.17 nm² by 25 Å, with a dipole correction. Its k-mesh is 2×2 shifted for structures and 3×3 for energies, which are extrapolated from a Gaussian smearing of 0.2 eV. Each energy had a search for lower electronic states. rev-vdW-DF2's also tested for a magnet, and the other methods have spin only where it found one. Wavenumbers are with the slab held still, so by the reduced mass the stretch of a bond to one of its atoms is too low, by up to about half where that atom is much the lighter. Reactants and products are each at their lowest found, and apart, from runs that aren't among those timed here. For a metal complex that any cycle doses, a whole silane, H2, O2, O3 and N2O, that is only among the forms in which it lands from the gas. Free molecules and solids were relaxed in rev-vdW-DF2 too, in cells and meshes of their own, and each method has one cutoff for them and the slab. Atoms count as bonded within 1.22 times the sum of their covalent radii plus 0.1 Å, and hollows of different stacking aren't told apart.", "search": "The learned potential PET-MAD began 18 scans and 40 guesses with the bonds half made, and refined the lowest, which it also tried at 24 other places. Another learned potential climbed from 32 copies of the lowest tops. DFT tried 3 of the lowest paths, and a lower one may exist. Moves between sites and conformers are taken to be faster than the step. One calculator jumped between all these structures, which is the likely cause of any warning on its trajectory's energy.", "known_errors": ["Against 15 barriers of small molecules on Ru, Rh, Ir and NiAl, derived from measurements (three are those of functionals that match molecular beams, one of them RPBE), the mean absolute error was 0.41 eV (46% of the mean size) in rev-vdW-DF2, 0.50 (55%) in r²SCAN+rVV10, 0.35 (39%) in optB88-vdW and 0.16 (18%) in RPBE. On average rev-vdW-DF2 put the 7 from the gas 0.56 eV (77%) too low, the 5 splittings on the surface 0.29 eV (31%) too low and the 3 recombinations 0.28 eV (22%) too high. In rev-vdW-DF2, 29 differences between them of over 0.2 eV (0.87 on average) were 58% off, and 86% had the right sign. So rev-vdW-DF2 missed our pass mark (0.2 eV and 25%, with differences under 50% off and 85% right in sign). RPBE met it. Trends between faces are barely tested. No measured case had a halogen, a precursor or a large ligand, or was on Mo or a silicide.", "A random 162 steps were searched again on PET-MAD alone, about three times as hard and from another seed. In rev-vdW-DF2 its top was over 0.1 eV lower (about 14% of a typical barrier) in 24, and that much higher in 11. Only 10 of the lower ones were converged saddles that lead to the products, and those were at most 0.5 eV lower.", "As a test of the program alone, VASP made r²SCAN+rVV10 single points on the same structures for 1099 steps of smaller fragments without spin. Its barriers differed from our DFT code's by a mean 0.004 eV (0.6% of their mean size), and by at most 0.03."], "outcome": "The top is a saddle that was converged on DFT's forces, with a negative curvature along its mode. DFT relaxations from its two sides gave the structures before and after it. Those could stop at 0.05 eV/Å, so either may be a shelf and no true minimum. The C–Si distance is already 2.66 Å in the minimum before this saddle, which is past what counts as a bond. DFT also followed that first stretch, and its top lies 0.10 eV lower in rev-vdW-DF2.", "top_above_the_reactants_eV": {"rev-vdW-DF2": 0.88, "r²SCAN+rVV10": 1.0, "optB88-vdW": 0.85, "RPBE": 1.07, "range": "0.22 eV, 23% of their mean size (0.15 eV without RPBE)"}, "top_above_the_free_molecule_eV": {"rev-vdW-DF2": -0.34, "r²SCAN+rVV10": -0.47, "optB88-vdW": -0.26, "RPBE": 0.55, "range": "1.02 eV, 252% of their mean size (0.21 eV without RPBE)", "signs": "differ, but only by RPBE's"}, "reaction_energy_eV": {"rev-vdW-DF2": -0.07, "r²SCAN+rVV10": -0.16, "optB88-vdW": 0.02, "RPBE": 0.13, "range": "0.29 eV, of values near zero (0.18 eV without RPBE)", "signs": "differ, but only by RPBE's"}, "rates": {"about": "By transition-state theory, at kT/h over the highest in free energy of the top and the two sides, with no tunnelling, diffusion or count of equivalent paths. Where two fragments meet, a constant is per site, and is to be multiplied by both coverages. The adsorbate's atoms vibrate harmonically on a rigid slab, with imaginary modes and those under 50 cm⁻¹ raised to that, which understates the entropy of what is loosely bound.", "°C": [200, 300, 400], "forward": {"rev-vdW-DF2_zero_point_change_to_the_top_eV": -0.04, "rev-vdW-DF2_prefactor_over_the_top_at_300_°C_per_s": "3.5e+12", "log10_rate_constant_per_s": {"rev-vdW-DF2": [3.6, 5.2, 6.3], "r²SCAN+rVV10": [2.3, 4.1, 5.4], "optB88-vdW": [3.9, 5.4, 6.5], "RPBE": [1.6, 3.5, 4.9], "range": [2.3, 1.9, 1.6], "range_without_RPBE": [1.6, 1.3, 1.1]}}, "backward": {"rev-vdW-DF2_zero_point_change_to_the_top_eV": -0.02, "rev-vdW-DF2_prefactor_over_the_top_at_300_°C_per_s": "1.5e+13", "log10_rate_constant_per_s": {"rev-vdW-DF2": [3.2, 5.0, 6.2], "r²SCAN+rVV10": [1.0, 3.2, 4.7], "optB88-vdW": [4.5, 6.0, 7.1], "RPBE": [3.4, 5.1, 6.4], "range": [3.5, 2.8, 2.4], "range_without_RPBE": [3.5, 2.8, 2.4]}}, "from_the_gas": {"about": "Of an ideal gas that is trapped at every collision, and then either leaves or takes this step, on 15 sites a nm².", "collisions_per_site_and_s_at_10_Pa": [12000.0, 11000.0, 10000.0], "log10_chance_per_collision": {"rev-vdW-DF2": [-0.5, -0.9, -1.3], "r²SCAN+rVV10": [0.0, -0.2, -0.4], "optB88-vdW": [-1.2, -1.6, -1.8], "RPBE": [-9.7, -8.6, -7.8], "range": [9.7, 8.4, 7.4], "range_without_RPBE": [1.2, 1.4, 1.4]}}}, "in_rev-vdW-DF2": {"apart": {"SiH3CH3*": "Si to 1 Co and 1 Si; H to 1 Si; H to 1 Co", "CH3*": "C to 1 Co and 1 Si; H to 1 Co", "SiH3*": "Si to 2 Co and 2 Si; H to 1 Co"}, "along_the_path": {"before": {"eV_against_the_top_on_the_structures_mesh": -0.21, "parting_C1–Si5_Å": 2.66, "bonded": "C to 1 Co and 1 Si; H to 1 Co (×2); Si to 1 Co and 1 Si"}, "top": {"eV_against_the_top_on_the_structures_mesh": 0.0, "parting_C1–Si5_Å": 2.98, "bonded": "C to 1 Co and 1 Si; H to 1 Co; Si to 1 Co and 1 Si"}, "after": {"eV_against_the_top_on_the_structures_mesh": -0.64, "parting_C1–Si5_Å": 3.51, "bonded": "C to 1 Co and 1 Si; H to 1 Co; Si to 1 Co"}}, "at_the_top": {"bonds_to_the_slab_Å": {"C1–Si(s)": [1.96], "C1–Co(s)": [2.28], "H4–Co(s)": [1.76], "Si5–Co(s)": [2.21], "Si5–Si(s)": [2.76]}, "own_bonds_Å": {"C1–H2": 1.1, "C1–H3": 1.1, "C1–H4": 1.16, "Si5–H6": 1.49, "Si5–H7": 1.5, "Si5–H8": 1.53}, "bader_charge_e": -0.51, "bader_charges_e": {"C1": -0.7, "H2": 0.04, "H3": 0.03, "H4": -0.01, "Si5": 2.01, "H6": -0.65, "H7": -0.65, "H8": -0.58}, "work_function_eV": {"clean": 4.79, "with_it": 4.53}, "d_band_centre_of_the_bonded_atoms_when_clean_eV": -1.05, "largest_move_of_a_slab_atom_Å": 0.17, "wavenumbers_cm-1": "539i 74 135 155 249 308 335 346 467 487 717 738 809 826 923 1265 1318 1468 1950 2134 2145 2306 2965 3031", "structure_Å": "C1 0.00 0.00 1.77; H2 -0.80 -0.67 2.11; H3 0.69 0.21 2.60; H4 -0.54 1.02 1.67; Si5 2.67 -1.26 2.18; H6 2.87 0.11 2.75; H7 1.90 -2.09 3.16; H8 4.04 -1.87 1.89; Si(s) 0.85 -0.75 0.17; Co(s) -0.23 1.38 -0.02; Co(s) 3.01 -1.76 0.06"}}, "doubts": ["Some of these results are doubtful; see the notes after them."], "notes_on_the_results": {"doubts": ["On PET-MAD the molecule broke as it landed in 10 of 40 tries, so it probably also has a faster way to split than this one."]}, "run_times": ["a search for a fragment's poses with the learned potential PET-MAD (104 atoms): 585 s on 16 vCPUs (AMD EPYC).", "a search for a step's saddles with the learned potential PET-MAD (104 atoms): 2,373 s on 16 vCPUs (AMD EPYC).", "rev-vdW-DF2 search for a saddle and its ends in our DFT code, with the learned potential PET-MAD choosing the steps, 5 runs (104 atoms): 431 to 5,373 s each on 16 vCPUs (AMD EPYC).", "rev-vdW-DF2 relaxation of a slab in our DFT code (96 atoms): 26 s on 16 vCPUs (AMD EPYC).", "rev-vdW-DF2 single point on a slab in our DFT code, with a search for lower electronic states, 3 runs (96 to 104 atoms): 18 to 969 s each on 16 vCPUs (AMD EPYC).", "r²SCAN+rVV10 single point on a slab in our DFT code, with a search for lower electronic states, 2 runs (96 to 104 atoms): 173 to 221 s each on 16 vCPUs (AMD EPYC).", "optB88-vdW single point on a slab in our DFT code, with a search for lower electronic states, 2 runs (96 to 104 atoms): 42 to 71 s each on 16 vCPUs (AMD EPYC).", "RPBE single point on a slab in our DFT code, with a search for lower electronic states, 2 runs (96 to 104 atoms): 36 to 75 s each on 16 vCPUs (AMD EPYC).", "searches for saddles and their ends with a learned potential, and not DFT (104 atoms): 14 s on one shared H100.", "rev-vdW-DF2 force constants of an adsorbate by finite differences in our DFT code, 2 runs (104 atoms): 462 to 581 s each on 16 vCPUs (AMD EPYC)."]}